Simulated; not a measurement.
{"formula": "Sr2Ag3AuSb4", "space_group": "P-4m2", "property": "optical response and colour of a metal", "method": {"name": "r²SCAN+rVV10", "program": "dft", "known_error": "In our tests on 21 metals, its reflectance near 633 nm missed the measured one by 4 percentage points in the median, but by 19 to 28 in copper, TiN and AuAl₂, and in an earlier test by 38 in VN."}, "notes": ["The spectrum is that of independent particles, without local fields or spin–orbit coupling. The free electrons' damping isn't calculated, but taken as 0.1 eV. The transitions between bands are smeared by 0.1 eV, and their lifetimes, which would smooth peaks and dips, are left out.", "A reflectance is a flat surface's at normal incidence, and the colour is that of its mirror reflection in daylight. They and ε are means over polarisations. The film is free-standing and has that mean ε, and the sunlight is AM1.5G. The sphere is far smaller than the wavelength, and a value for a range is a mean over photon energy. The dip is the lowest clear local minimum from 390 to 750 nm, and its place is only rough.", "r²SCAN+rVV10 puts the filled d bands of Ag too high, so any transitions from them begin too low, in a true metal by some tenths of an eV.", "The lowest plasmon is taken as the first energy at which ε₁ rises through zero with an ε₂ under 2, or under 5 if that zero is sharp. The strongest peak of energy loss can lie far higher. Over 8 eV ε₁ often grazes zero, so the plasmon can be many eV wide, and another zero could have counted. Its energy hasn't been tested against measurement."], "values": {"unscreened_plasma_energy_of_free_electrons_eV": 4.39, "least_unscreened_plasma_energy_over_polarisations_eV": 1.72, "polarisation_of_plasmon_and_onset": "across c", "lowest_plasmon_eV": 11.96, "interband_onset_eV": null, "reflectance_percent": {"450 nm": 49, "550 nm": 42, "633 nm": 36, "650 nm": 36}, "permittivity_at_633_nm": {"ε1": 8.7, "ε2": 11}, "dip_in_reflectance": {"wavelength_nm": 640, "reflectance_percent": 36}, "interband_ε2": {"0.5 eV": 35, "0.75 eV": 19, "1 eV": 8.2, "1.25 eV": 5.8, "1.5 eV": 5.7, "2 eV": 11, "3 eV": 15, "5 eV": 6.0}, "colour_CIELAB": {"L*": 70, "a*": -3, "b*": -8, "C*": 9}, "sunlight_absorbed_by_an_opaque_piece_percent": 48, "daylight_through_a_10_nm_film_percent": 30, "width_of_hyperbolic_range_eV": 0.64, "absorption_of_a_small_sphere_in_water_um2_per_um3": {"400 to 700 nm": 14, "700 to 1350 nm": 9.4}, "mean_interband_ε2_from_800_to_2500_nm": 13}, "structure": {"cell": {"a": 4.668, "c": 11.749}, "sites": [["Sr", "2g", 0, 0.5, 0.2344], ["Ag", "1a", 0, 0, 0], ["Ag", "2g", 0, 0.5, 0.6394], ["Au", "1b", 0.5, 0.5, 0], ["Sb", "1c", 0.5, 0.5, 0.5], ["Sb", "1d", 0, 0, 0.5], ["Sb", "2g", 0, 0.5, 0.8662]], "relaxed_in": "r²SCAN+rVV10", "starting_structure": "a calculated one from the Alexandria database"}, "ground_state": {"method": "r²SCAN+rVV10", "program": "dft", "energy_above_hull_meV_per_atom": 68, "magnetic_order": "none"}, "notes_on_the_results": {"notes": ["The free electrons' plasma energy is 4.39 eV (5.2 across c and 1.7 along c). The plasmon is given for light polarised across c, where the crystal conducts best. That polarisation's ε₁ first rises through zero at 1.72 eV, but with an ε₂ of 6.7 that is too damped to count as a plasmon. The lowest zero that is sharp, or has little loss, is the plasmon at 11.96 eV.", "Up to 8 eV, the mean ε₂ of the transitions between bands has a local peak of 18 at 2.6 eV. For light polarised across c, the ε₂ of the transitions between bands is already over 1 at 0.3 eV, the lowest energy that is looked at, so no onset is given. A clear window, in which it stays under 1 just above the plasmon, is looked for only where the plasmon lies under 5 eV.", "At 633 nm, by axis, ε is 3.7 + 6.8i across c and 19 + 18i along c. Depending on the polarisation, it reflects 29% across c and 48% along c, a contrast of 19 points.", "Between 0.5 and 5 eV, a small sphere of it in water absorbs with its most prominent peak at 1.57 eV, where its cross-section for each volume is 19 μm² per μm³ and ε is −3.1 + 6.2i for the polarisation that absorbs most. By 5 eV that cross-section has risen further, to 86. The sphere's plasmon needs ε₁ near −3.5 and a small ε₂.", "From 0.80 eV to 1.44 eV the crystal is hyperbolic: ε₁ is negative for one polarisation and positive for another, and in both larger in size than ε₂. The loss matters least at 1.00 eV, where ε is −28 + 13i across c and 11 + 4.9i along c. Its lower end is set by the positive ε₁, and just beyond it ε is 7.3 + 7.4i along c. Its upper end is set by the negative ε₁, and just beyond it ε is −6.6 + 6.7i across c."]}, "run_times": {"this_property": ["r²SCAN+rVV10 single point with independent-particle optics (10 atoms, 256 k-points, 128-point k-mesh for the optics, 161 bands, k·p interpolation between the k-points): 2.4 min on 4 vCPUs (AMD EPYC)."]}}